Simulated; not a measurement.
{"material": "amorphous Hf₀.₅In₀.₅O₁.₅N₀.₁₇ on GaN", "family": "amorphous insulators on GaN and silicon carbide", "design": {"channel": "GaN", "host": "Hf", "guest": "In", "share": 0.5, "nitrogen": 0.1}, "what": "one periodic stack of amorphous Hf₀.₅In₀.₅O₁.₅N₀.₁₇ and GaN(0001), with two interfaces", "formula": "Ga120Hf22In22H18N128O74", "method": "Quenched from the melt with the learned potential PET-MAD, and partly relaxed in r²SCAN with the channel's inner planes held. The barriers use this stack's line-up, HSE06 edges for the channel, and dielectric-dependent PBE0 edges for the vibrating glass. The channel is two mirrored halves, whose backs are capped with hydrogen and face each other across a gap.", "check_against_measurements": {"summary": "Barriers for holes were compared with 18 photoemission values from three groups, mostly of simple oxides on GaN. A change of insulator within one group's values was 0.63 eV off, against 1.03 eV for predicting no change, but among the metal oxides alone it was hardly better than predicting no change. Barriers for electrons failed the same check (1.6 eV off, no better than no change), and oxynitrides, the interface's own dipole and the other properties are unchecked.", "properties": {"barrier for holes": {"bar": "missed, with an error in a change of 0.63 eV, where 0.5 was allowed and predicting no change gives 1.03", "least_change_taken_as_resolved": "0.65 eV"}}, "failed": {"barrier for electrons": "an error in a change of 1.63 eV, against a bar of 0.50 and 1.60 for predicting no change"}}, "known_limit": "Against 12 measured cases on GaN and SiC, ten of this method's conduction edges were within about 0.8 eV, as often high as low. MgO's was about 3 eV too low, and that of an oxide of Al and Ti 1.5 eV too high. So a change in the barrier for electrons between insulators was no better than predicting none.", "caveats": ["By our own rule, a cell is partly crystallised if its cations' strongest Bragg peak is over half a perfect crystal's. Glassy ones have 0.15 to 0.4 of it, and some lie between.", "The hybrid's gaps of these glasses can miss those of real films by about 2 eV either way. Silica's is 9.9 eV against a measured 8.9 (Afanas'ev and Stesmans, 2000), and MgO's barriers on GaN are 2.3 eV for holes and 0.1 for electrons, against a measured 1.2 and 2.8 (Supardan and colleagues, 2019)."], "against_photoemission": "This very pair wasn't compared. In the check's HfO₂ on GaN, the barrier for holes is 0.31 eV above the median of 2 series of measurements (whose values span 1.3 eV). Nitrogen moves the valence edge, and this design may miss by another amount.", "quench_ps": 13.8, "partly_crystallised": false, "strongest_bragg_peak_of_the_cations": 0.246, "barriers_ev": {"electrons": -0.016, "holes": 0.467}, "r2scan_gap_at_one_k_point_ev": 1.84, "largest_force_left_ev_angstrom": 0.171, "structure_from_learned_potential": {"lattice_angstrom": [[9.567, 5.524, 0.0], [-9.567, 5.524, 0.0], [0.0, 0.0, 47.416]], "sites_fractional": [["Ga", 0.0002, 0.5027, 0.5909], ["Ga", 0.1657, 0.8353, 0.5913], ["Ga", 0.997, 0.0032, 0.5905], ["Ga", 0.1636, 0.335, 0.5904], ["Ga", 0.3346, 0.6742, 0.5913], ["Ga", 0.3335, 0.1682, 0.5903], ["Ga", 0.4929, 0.4973, 0.5904], ["Ga", 0.666, 0.837, 0.5907], ["Ga", 0.5, 0.0055, 0.5944], ["Ga", 0.6687, 0.3371, 0.5913], ["Ga", 0.8339, 0.6685, 0.5903], ["Ga", 0.8308, 0.1695, 0.5941], ["N", 0.1656, 0.6697, 0.5779], ["N", 0.3326, 0.0, 0.5781], ["N", 0.1666, 0.1695, 0.5777], ["N", 0.3301, 0.5042, 0.5778], ["N", 0.5005, 0.8394, 0.5786], ["N", 0.5004, 0.3344, 0.5779], ["N", 0.6649, 0.6672, 0.5783], ["N", 0.8315, 0.0042, 0.5782], ["N", 0.6652, 0.1684, 0.5786], ["N", 0.8342, 0.5029, 0.5777], ["N", 0.9991, 0.8361, 0.578], ["N", 0.9959, 0.3341, 0.5779], ["Ga", 0.1665, 0.667, 0.5368], ["Ga", 0.3341, 0.9997, 0.5372], ["Ga", 0.1668, 0.1672, 0.5367], ["Ga", 0.3327, 0.5007, 0.5367], ["Ga", 0.5, 0.8348, 0.5373], ["Ga", 0.5005, 0.3333, 0.5367], ["Ga", 0.6665, 0.6669, 0.5369], ["Ga", 0.8331, 0.0012, 0.5371], ["Ga", 0.6664, 0.1661, 0.5377], ["Ga", 0.8334, 0.5, 0.5367], ["Ga", 0.0003, 0.8338, 0.5368], ["Ga", 0.9986, 0.3327, 0.5371], ["N", 0.0, 0.5, 0.5235], ["N", 0.1667, 0.8333, 0.5235], ["N", 0.0, 0.0, 0.5235], ["N", 0.1667, 0.3333, 0.5235], ["N", 0.3333, 0.6667, 0.5235], ["N", 0.3333, 0.1667, 0.5235], ["N", 0.5, 0.5, 0.5235], ["N", 0.6667, 0.8333, 0.5235], ["N", 0.5, 0.0, 0.5235], ["N", 0.6667, 0.3333, 0.5235], ["N", 0.8333, 0.6667, 0.5235], ["N", 0.8333, 0.1667, 0.5235], ["Ga", 0.0, 0.5, 0.4822], ["Ga", 0.1667, 0.8333, 0.4822], ["Ga", 0.0, 0.0, 0.4822], ["Ga", 0.1667, 0.3333, 0.4822], ["Ga", 0.3333, 0.6667, 0.4822], ["Ga", 0.3333, 0.1667, 0.4822], ["Ga", 0.5, 0.5, 0.4822], ["Ga", 0.6667, 0.8333, 0.4822], ["Ga", 0.5, 0.0, 0.4822], ["Ga", 0.6667, 0.3333, 0.4822], ["Ga", 0.8333, 0.6667, 0.4822], ["Ga", 0.8333, 0.1667, 0.4822], ["N", 0.1667, 0.6667, 0.4687], ["N", 0.3333, 1.0, 0.4687], ["N", 0.1667, 0.1667, 0.4687], ["N", 0.3333, 0.5, 0.4687], ["N", 0.5, 0.8333, 0.4687], ["N", 0.5, 0.3333, 0.4687], ["N", 0.6667, 0.6667, 0.4687], ["N", 0.8333, 1.0, 0.4687], ["N", 0.6667, 0.1667, 0.4687], ["N", 0.8333, 0.5, 0.4687], ["N", 0.0, 0.8333, 0.4687], ["N", 1.0, 0.3333, 0.4687], ["Ga", 0.1667, 0.6667, 0.4274], ["Ga", 0.3333, 1.0, 0.4274], ["Ga", 0.1667, 0.1667, 0.4274], ["Ga", 0.3333, 0.5, 0.4274], ["Ga", 0.5, 0.8333, 0.4274], ["Ga", 0.5, 0.3333, 0.4274], ["Ga", 0.6667, 0.6667, 0.4274], ["Ga", 0.8333, 1.0, 0.4274], ["Ga", 0.6667, 0.1667, 0.4274], ["Ga", 0.8333, 0.5, 0.4274], ["Ga", 0.0, 0.8333, 0.4274], ["Ga", 1.0, 0.3333, 0.4274], ["N", 0.0, 0.5, 0.4139], ["N", 0.1667, 0.8333, 0.4139], ["N", 0.0, 0.0, 0.4139], ["N", 0.1667, 0.3333, 0.4139], ["N", 0.3333, 0.6667, 0.4139], ["N", 0.3333, 0.1667, 0.4139], ["N", 0.5, 0.5, 0.4139], ["N", 0.6667, 0.8333, 0.4139], ["N", 0.5, 0.0, 0.4139], ["N", 0.6667, 0.3333, 0.4139], ["N", 0.8333, 0.6667, 0.4139], ["N", 0.8333, 0.1667, 0.4139], ["Ga", 0.0, 0.5, 0.3726], ["Ga", 0.1667, 0.8333, 0.3726], ["Ga", 0.0, 0.0, 0.3726], ["Ga", 0.1667, 0.3333, 0.3726], ["Ga", 0.3333, 0.6667, 0.3726], ["Ga", 0.3333, 0.1667, 0.3726], ["Ga", 0.5, 0.5, 0.3726], ["Ga", 0.6667, 0.8333, 0.3726], ["Ga", 0.5, 0.0, 0.3726], ["Ga", 0.6667, 0.3333, 0.3726], ["Ga", 0.8333, 0.6667, 0.3726], ["Ga", 0.8333, 0.1667, 0.3726], ["N", 0.1667, 0.6667, 0.3591], ["N", 0.3333, 1.0, 0.3591], ["N", 0.1667, 0.1667, 0.3591], ["N", 0.3333, 0.5, 0.3591], ["N", 0.5, 0.8333, 0.3591], ["N", 0.5, 0.3333, 0.3591], ["N", 0.6667, 0.6667, 0.3591], ["N", 0.8333, 1.0, 0.3591], ["N", 0.6667, 0.1667, 0.3591], ["N", 0.8333, 0.5, 0.3591], ["N", 0.0, 0.8333, 0.3591], ["N", 1.0, 0.3333, 0.3591], ["H", 0.3333, 1.0, 0.3376], ["H", 0.1667, 0.1667, 0.3376], ["H", 0.3333, 0.5, 0.3376], ["H", 0.5, 0.8333, 0.3376], ["H", 0.6667, 0.6667, 0.3376], ["H", 0.6667, 0.1667, 0.3376], ["H", 0.8333, 0.5, 0.3376], ["H", 0.0, 0.8333, 0.3376], ["H", 1.0, 0.3333, 0.3376], ["Ga", 0.0026, 0.4934, 0.9997], ["Ga", 0.1717, 0.8283, 0.9988], ["Ga", 0.9987, 0.9975, 0.0004], ["Ga", 0.1675, 0.3246, 0.9989], ["Ga", 0.331, 0.6582, 0.9998], ["Ga", 0.3331, 0.1598, 0.9987], ["Ga", 0.4998, 0.499, 0.9975], ["Ga", 0.6659, 0.8304, 0.0013], ["Ga", 0.5022, 0.9964, 0.9986], ["Ga", 0.6692, 0.3275, 0.999], ["Ga", 0.8346, 0.6632, 0.0071], ["Ga", 0.8367, 0.1639, 0.0015], ["N", 0.1663, 0.6606, 0.0134], ["N", 0.3356, 0.9968, 0.0133], ["N", 0.1681, 0.1593, 0.0137], ["N", 0.334, 0.4928, 0.0133], ["N", 0.4975, 0.8275, 0.0134], ["N", 0.5018, 0.3316, 0.0114], ["N", 0.6663, 0.6626, 0.0137], ["N", 0.8321, 0.9949, 0.0146], ["N", 0.6677, 0.1629, 0.0136], ["N", 0.8343, 0.4956, 0.0135], ["N", 0.0034, 0.8304, 0.013], ["N", 0.0041, 0.3286, 0.0142], ["Ga", 0.1669, 0.666, 0.0543], ["Ga", 0.3341, 0.0001, 0.0542], ["Ga", 0.1676, 0.1666, 0.0545], ["Ga", 0.3332, 0.4987, 0.0542], ["Ga", 0.4989, 0.8329, 0.0545], ["Ga", 0.4999, 0.3332, 0.0535], ["Ga", 0.6645, 0.6657, 0.0554], ["Ga", 0.8333, 0.9997, 0.0552], ["Ga", 0.6662, 0.1656, 0.0545], ["Ga", 0.8335, 0.4973, 0.0553], ["Ga", 0.0028, 0.8351, 0.0551], ["Ga", 0.0013, 0.3327, 0.0548], ["N", 0.0, 0.5, 0.0683], ["N", 0.1667, 0.8333, 0.0683], ["N", 0.0, 0.0, 0.0683], ["N", 0.1667, 0.3333, 0.0683], ["N", 0.3333, 0.6667, 0.0683], ["N", 0.3333, 0.1667, 0.0683], ["N", 0.5, 0.5, 0.0683], ["N", 0.6667, 0.8333, 0.0683], ["N", 0.5, 0.0, 0.0683], ["N", 0.6667, 0.3333, 0.0683], ["N", 0.8333, 0.6667, 0.0683], ["N", 0.8333, 0.1667, 0.0683], ["Ga", 0.0, 0.5, 0.1095], ["Ga", 0.1667, 0.8333, 0.1095], ["Ga", 0.0, 0.0, 0.1095], ["Ga", 0.1667, 0.3333, 0.1095], ["Ga", 0.3333, 0.6667, 0.1095], ["Ga", 0.3333, 0.1667, 0.1095], ["Ga", 0.5, 0.5, 0.1095], ["Ga", 0.6667, 0.8333, 0.1095], ["Ga", 0.5, 0.0, 0.1095], ["Ga", 0.6667, 0.3333, 0.1095], ["Ga", 0.8333, 0.6667, 0.1095], ["Ga", 0.8333, 0.1667, 0.1095], ["N", 0.1667, 0.6667, 0.123], ["N", 0.3333, 1.0, 0.123], ["N", 0.1667, 0.1667, 0.123], ["N", 0.3333, 0.5, 0.123], ["N", 0.5, 0.8333, 0.123], ["N", 0.5, 0.3333, 0.123], ["N", 0.6667, 0.6667, 0.123], ["N", 0.8333, 1.0, 0.123], ["N", 0.6667, 0.1667, 0.123], ["N", 0.8333, 0.5, 0.123], ["N", 0.0, 0.8333, 0.123], ["N", 1.0, 0.3333, 0.123], ["Ga", 0.1667, 0.6667, 0.1643], ["Ga", 0.3333, 1.0, 0.1643], ["Ga", 0.1667, 0.1667, 0.1643], ["Ga", 0.3333, 0.5, 0.1643], ["Ga", 0.5, 0.8333, 0.1643], ["Ga", 0.5, 0.3333, 0.1643], ["Ga", 0.6667, 0.6667, 0.1643], ["Ga", 0.8333, 1.0, 0.1643], ["Ga", 0.6667, 0.1667, 0.1643], ["Ga", 0.8333, 0.5, 0.1643], ["Ga", 0.0, 0.8333, 0.1643], ["Ga", 1.0, 0.3333, 0.1643], ["N", 0.0, 0.5, 0.1778], ["N", 0.1667, 0.8333, 0.1778], ["N", 0.0, 0.0, 0.1778], ["N", 0.1667, 0.3333, 0.1778], ["N", 0.3333, 0.6667, 0.1778], ["N", 0.3333, 0.1667, 0.1778], ["N", 0.5, 0.5, 0.1778], ["N", 0.6667, 0.8333, 0.1778], ["N", 0.5, 0.0, 0.1778], ["N", 0.6667, 0.3333, 0.1778], ["N", 0.8333, 0.6667, 0.1778], ["N", 0.8333, 0.1667, 0.1778], ["Ga", 0.0, 0.5, 0.2191], ["Ga", 0.1667, 0.8333, 0.2191], ["Ga", 0.0, 0.0, 0.2191], ["Ga", 0.1667, 0.3333, 0.2191], ["Ga", 0.3333, 0.6667, 0.2191], ["Ga", 0.3333, 0.1667, 0.2191], ["Ga", 0.5, 0.5, 0.2191], ["Ga", 0.6667, 0.8333, 0.2191], ["Ga", 0.5, 0.0, 0.2191], ["Ga", 0.6667, 0.3333, 0.2191], ["Ga", 0.8333, 0.6667, 0.2191], ["Ga", 0.8333, 0.1667, 0.2191], ["N", 0.1667, 0.6667, 0.2326], ["N", 0.3333, 1.0, 0.2326], ["N", 0.1667, 0.1667, 0.2326], ["N", 0.3333, 0.5, 0.2326], ["N", 0.5, 0.8333, 0.2326], ["N", 0.5, 0.3333, 0.2326], ["N", 0.6667, 0.6667, 0.2326], ["N", 0.8333, 1.0, 0.2326], ["N", 0.6667, 0.1667, 0.2326], ["N", 0.8333, 0.5, 0.2326], ["N", 0.0, 0.8333, 0.2326], ["N", 1.0, 0.3333, 0.2326], ["H", 0.3333, 1.0, 0.2541], ["H", 0.1667, 0.1667, 0.2541], ["H", 0.3333, 0.5, 0.2541], ["H", 0.5, 0.8333, 0.2541], ["H", 0.6667, 0.6667, 0.2541], ["H", 0.6667, 0.1667, 0.2541], ["H", 0.8333, 0.5, 0.2541], ["H", 0.0, 0.8333, 0.2541], ["H", 1.0, 0.3333, 0.2541], ["In", 0.7916, 0.1482, 0.7188], ["O", 0.3292, 0.5102, 0.6808], ["In", 0.1978, 0.4254, 0.9296], ["N", 0.1644, 0.6884, 0.8651], ["O", 0.1896, 0.8241, 0.9611], ["O", 0.885, 0.5177, 0.6858], ["In", 0.66, 0.9812, 0.6574], ["In", 0.9129, 0.6444, 0.7681], ["O", 0.1709, 0.1773, 0.6733], ["O", 0.6787, 0.3236, 0.9599], ["O", 0.8343, 0.1547, 0.9627], ["O", 0.6538, 0.7742, 0.7384], ["O", 0.3261, 0.9761, 0.8298], ["O", 0.3393, 0.1537, 0.959], ["O", 0.2732, 0.2062, 0.8407], ["Hf", 0.9913, 0.3193, 0.7714], ["O", 0.4312, 0.4795, 0.7325], ["O", 0.7929, 0.9332, 0.8612], ["In", 0.9902, 0.1682, 0.657], ["O", 0.9396, 0.4831, 0.7925], ["O", 0.3172, 0.1449, 0.786], ["Hf", 0.8436, 0.3514, 0.6552], ["O", 0.9321, 0.2631, 0.8124], ["O", 0.2191, 0.9674, 0.9107], ["O", 0.3542, 0.7541, 0.9138], ["O", 0.9811, 0.457, 0.9626], ["O", 0.5195, 0.3375, 0.6823], ["Hf", 0.3468, 0.8502, 0.6611], ["In", 0.3118, 0.5015, 0.805], ["In", 0.8652, 0.0654, 0.8281], ["O", 0.2859, 0.9853, 0.6814], ["Hf", 0.3409, 0.6611, 0.8746], ["O", 0.9488, 0.9818, 0.9116], ["O", 0.6884, 0.3486, 0.6305], ["In", 0.5131, 0.3348, 0.9408], ["In", 0.8178, 0.8509, 0.7047], ["O", 0.3214, 0.6886, 0.6304], ["O", 0.1529, 0.3453, 0.629], ["In", 0.0899, 0.6512, 0.8229], ["O", 0.3346, 0.6287, 0.9616], ["O", 0.4927, 0.8192, 0.8521], ["O", 0.0123, 0.8632, 0.682], ["Hf", 0.3485, 0.361, 0.8767], ["In", 0.9889, 0.6842, 0.657], ["O", 0.0579, 0.7003, 0.7345], ["N", 0.8269, 0.1759, 0.6342], ["O", 0.7071, 0.9467, 0.7996], ["O", 0.6572, 0.6724, 0.6861], ["O", 0.5017, 0.9881, 0.9601], ["O", 0.6999, 0.2329, 0.6853], ["O", 0.1714, 0.2922, 0.9612], ["Hf", 0.1759, 0.0209, 0.8182], ["O", 0.0049, 0.0117, 0.6293], ["O", 0.0037, 0.5132, 0.6306], ["O", 0.844, 0.464, 0.8498], ["O", 0.2112, 0.1625, 0.7259], ["In", 0.4557, 0.6782, 0.7113], ["O", 0.8464, 0.6697, 0.885], ["Hf", 0.6423, 0.9982, 0.8824], ["O", 0.6655, 0.8241, 0.6301], ["In", 0.9827, 0.5565, 0.8883], ["In", 0.5123, 0.1928, 0.6537], ["O", 0.2992, 0.9642, 0.7427], ["O", 0.8914, 0.1259, 0.7558], ["O", 0.502, 0.6754, 0.7903], ["N", 0.4874, 0.8451, 0.6854], ["O", 0.2582, 0.635, 0.7313], ["Hf", 0.4821, 0.1159, 0.765], ["O", 0.4557, 0.9254, 0.7774], ["In", 0.3422, 0.338, 0.6944], ["O", 0.1671, 0.6663, 0.6754], ["O", 0.9994, 0.0214, 0.8042], ["N", 0.3873, 0.541, 0.9026], ["N", 0.4884, 0.3297, 0.8984], ["O", 0.1559, 0.8416, 0.6312], ["O", 0.826, 0.6646, 0.6303], ["O", 0.6655, 0.8229, 0.9623], ["O", 0.3324, 0.1559, 0.6293], ["N", 0.1851, 0.3606, 0.7747], ["O", 0.0943, 0.7939, 0.7929], ["Hf", 0.3434, 0.911, 0.9343], ["O", 0.7209, 0.1378, 0.8483], ["Hf", 0.5064, 0.8374, 0.8082], ["In", 0.8497, 0.9264, 0.7711], ["O", 0.2702, 0.6751, 0.8017], ["Hf", 0.8454, 0.3187, 0.9366], ["Hf", 0.7842, 0.3086, 0.8238], ["O", 0.6427, 0.8499, 0.9102], ["Hf", 0.8077, 0.989, 0.9387], ["N", 0.4953, 0.0077, 0.6346], ["Hf", 0.0649, 0.5485, 0.7112], ["Hf", 0.6499, 0.6499, 0.6458], ["In", 0.6584, 0.3579, 0.7161], ["Hf", 0.4918, 0.6823, 0.9354], ["O", 0.0292, 0.4152, 0.9097], ["O", 0.5191, 0.5193, 0.958], ["O", 0.6543, 0.1814, 0.742], ["O", 0.9641, 0.8966, 0.7377], ["In", 0.2489, 0.7708, 0.7625], ["O", 0.7272, 0.5264, 0.7439], ["O", 0.4743, 0.0058, 0.8929], ["In", 0.2769, 0.9305, 0.8714], ["O", 0.5394, 0.454, 0.8478], ["O", 0.9769, 0.994, 0.9623], ["O", 0.784, 0.7164, 0.7838], ["In", 0.4672, 0.297, 0.8194], ["Hf", 0.9119, 0.8666, 0.8786], ["Hf", 0.1529, 0.9617, 0.7184], ["O", 0.6063, 0.2425, 0.8011], ["O", 0.778, 0.1266, 0.9113], ["Hf", 0.1631, 0.0182, 0.6514], ["O", 0.9455, 0.376, 0.7336], ["N", 0.8295, 0.0344, 0.6879], ["In", 0.1535, 0.0971, 0.9345], ["O", 0.1947, 0.2495, 0.9036], ["O", 0.4749, 0.2642, 0.7417], ["O", 0.299, 0.4962, 0.8484], ["O", 0.7972, 0.4233, 0.9082], ["O", 0.0264, 0.3804, 0.6777], ["Hf", 0.1981, 0.5106, 0.6524], ["In", 0.6775, 0.4663, 0.8794], ["Hf", 0.6031, 0.5995, 0.7627], ["O", 0.467, 0.429, 0.7875], ["O", 0.0746, 0.9203, 0.8544], ["O", 0.4868, 0.4982, 0.6289], ["Hf", 0.3157, 0.2938, 0.7583]]}, "structure_after_r2scan": {"lattice_angstrom": [[9.567, 5.524, 0.0], [-9.567, 5.524, 0.0], [0.0, 0.0, 47.416]], "sites_fractional": [["Ga", 0.0013, 0.5035, 0.5911], ["Ga", 0.1667, 0.8357, 0.5909], ["Ga", 0.9979, 0.0045, 0.5905], ["Ga", 0.1651, 0.3351, 0.591], ["Ga", 0.3359, 0.6748, 0.5913], ["Ga", 0.3348, 0.1697, 0.59], ["Ga", 0.4944, 0.4985, 0.5907], ["Ga", 0.6672, 0.8378, 0.5909], ["Ga", 0.5012, 0.0066, 0.5945], ["Ga", 0.6698, 0.3376, 0.5915], ["Ga", 0.8348, 0.6692, 0.5907], ["Ga", 0.8324, 0.1708, 0.5945], ["N", 0.1668, 0.6702, 0.5779], ["N", 0.3336, 0.0011, 0.578], ["N", 0.1677, 0.1705, 0.5776], ["N", 0.331, 0.5045, 0.578], ["N", 0.5017, 0.8401, 0.5786], ["N", 0.5021, 0.3361, 0.5779], ["N", 0.6663, 0.6684, 0.5784], ["N", 0.8323, 0.0049, 0.5783], ["N", 0.6669, 0.1696, 0.5786], ["N", 0.8353, 0.504, 0.5779], ["N", 0.9998, 0.8369, 0.5781], ["N", 0.9982, 0.3353, 0.5782], ["Ga", 0.1666, 0.6669, 0.5368], ["Ga", 0.3342, 0.9999, 0.5371], ["Ga", 0.167, 0.1675, 0.5367], ["Ga", 0.3327, 0.5006, 0.5369], ["Ga", 0.5002, 0.835, 0.5373], ["Ga", 0.5008, 0.3337, 0.5368], ["Ga", 0.6667, 0.667, 0.537], ["Ga", 0.833, 0.0014, 0.5372], ["Ga", 0.6667, 0.1663, 0.5377], ["Ga", 0.8335, 0.5001, 0.5368], ["Ga", 0.0002, 0.8338, 0.5368], ["Ga", 0.9989, 0.3328, 0.5373], ["N", 0.0, 0.5, 0.5235], ["N", 0.1667, 0.8333, 0.5235], ["N", 0.0, 0.0, 0.5235], ["N", 0.1667, 0.3333, 0.5235], ["N", 0.3333, 0.6667, 0.5235], ["N", 0.3333, 0.1667, 0.5235], ["N", 0.5, 0.5, 0.5235], ["N", 0.6667, 0.8333, 0.5235], ["N", 0.5, 0.0, 0.5235], ["N", 0.6667, 0.3333, 0.5235], ["N", 0.8333, 0.6667, 0.5235], ["N", 0.8333, 0.1667, 0.5235], ["Ga", 0.0, 0.5, 0.4822], ["Ga", 0.1667, 0.8333, 0.4822], ["Ga", 0.0, 0.0, 0.4822], ["Ga", 0.1667, 0.3333, 0.4822], ["Ga", 0.3333, 0.6667, 0.4822], ["Ga", 0.3333, 0.1667, 0.4822], ["Ga", 0.5, 0.5, 0.4822], ["Ga", 0.6667, 0.8333, 0.4822], ["Ga", 0.5, 0.0, 0.4822], ["Ga", 0.6667, 0.3333, 0.4822], ["Ga", 0.8333, 0.6667, 0.4822], ["Ga", 0.8333, 0.1667, 0.4822], ["N", 0.1667, 0.6667, 0.4687], ["N", 0.3333, 1.0, 0.4687], ["N", 0.1667, 0.1667, 0.4687], ["N", 0.3333, 0.5, 0.4687], ["N", 0.5, 0.8333, 0.4687], ["N", 0.5, 0.3333, 0.4687], ["N", 0.6667, 0.6667, 0.4687], ["N", 0.8333, 1.0, 0.4687], ["N", 0.6667, 0.1667, 0.4687], ["N", 0.8333, 0.5, 0.4687], ["N", 0.0, 0.8333, 0.4687], ["N", 1.0, 0.3333, 0.4687], ["Ga", 0.1667, 0.6667, 0.4274], ["Ga", 0.3333, 1.0, 0.4274], ["Ga", 0.1667, 0.1667, 0.4274], ["Ga", 0.3333, 0.5, 0.4274], ["Ga", 0.5, 0.8333, 0.4274], ["Ga", 0.5, 0.3333, 0.4274], ["Ga", 0.6667, 0.6667, 0.4274], ["Ga", 0.8333, 1.0, 0.4274], ["Ga", 0.6667, 0.1667, 0.4274], ["Ga", 0.8333, 0.5, 0.4274], ["Ga", 0.0, 0.8333, 0.4274], ["Ga", 1.0, 0.3333, 0.4274], ["N", 0.0, 0.5, 0.4139], ["N", 0.1667, 0.8333, 0.4139], ["N", 0.0, 0.0, 0.4139], ["N", 0.1667, 0.3333, 0.4139], ["N", 0.3333, 0.6667, 0.4139], ["N", 0.3333, 0.1667, 0.4139], ["N", 0.5, 0.5, 0.4139], ["N", 0.6667, 0.8333, 0.4139], ["N", 0.5, 0.0, 0.4139], ["N", 0.6667, 0.3333, 0.4139], ["N", 0.8333, 0.6667, 0.4139], ["N", 0.8333, 0.1667, 0.4139], ["Ga", 0.0, 0.5, 0.3726], ["Ga", 0.1667, 0.8333, 0.3726], ["Ga", 0.0, 0.0, 0.3726], ["Ga", 0.1667, 0.3333, 0.3726], ["Ga", 0.3333, 0.6667, 0.3726], ["Ga", 0.3333, 0.1667, 0.3726], ["Ga", 0.5, 0.5, 0.3726], ["Ga", 0.6667, 0.8333, 0.3726], ["Ga", 0.5, 0.0, 0.3726], ["Ga", 0.6667, 0.3333, 0.3726], ["Ga", 0.8333, 0.6667, 0.3726], ["Ga", 0.8333, 0.1667, 0.3726], ["N", 0.1667, 0.6667, 0.3591], ["N", 0.3333, 1.0, 0.3591], ["N", 0.1667, 0.1667, 0.3591], ["N", 0.3333, 0.5, 0.3591], ["N", 0.5, 0.8333, 0.3591], ["N", 0.5, 0.3333, 0.3591], ["N", 0.6667, 0.6667, 0.3591], ["N", 0.8333, 1.0, 0.3591], ["N", 0.6667, 0.1667, 0.3591], ["N", 0.8333, 0.5, 0.3591], ["N", 0.0, 0.8333, 0.3591], ["N", 1.0, 0.3333, 0.3591], ["H", 0.3333, 1.0, 0.3376], ["H", 0.1667, 0.1667, 0.3376], ["H", 0.3333, 0.5, 0.3376], ["H", 0.5, 0.8333, 0.3376], ["H", 0.6667, 0.6667, 0.3376], ["H", 0.6667, 0.1667, 0.3376], ["H", 0.8333, 0.5, 0.3376], ["H", 0.0, 0.8333, 0.3376], ["H", 1.0, 0.3333, 0.3376], ["Ga", 0.0022, 0.4942, 0.9993], ["Ga", 0.1703, 0.8298, 0.9994], ["Ga", 0.9967, 0.9993, 0.0004], ["Ga", 0.1671, 0.3268, 0.9991], ["Ga", 0.3299, 0.6597, 0.0005], ["Ga", 0.3324, 0.1617, 0.9991], ["Ga", 0.4991, 0.5012, 0.9978], ["Ga", 0.6657, 0.8325, 0.0015], ["Ga", 0.5011, 0.998, 0.9993], ["Ga", 0.6673, 0.3285, 0.9993], ["Ga", 0.834, 0.6645, 0.0066], ["Ga", 0.8354, 0.1658, 0.0013], ["N", 0.1647, 0.6615, 0.0136], ["N", 0.3347, 0.9983, 0.0136], ["N", 0.1671, 0.1611, 0.0136], ["N", 0.3335, 0.4943, 0.0136], ["N", 0.4971, 0.829, 0.0136], ["N", 0.5011, 0.3336, 0.0117], ["N", 0.6662, 0.6644, 0.0137], ["N", 0.8309, 0.9972, 0.0148], ["N", 0.667, 0.1647, 0.0138], ["N", 0.8342, 0.4969, 0.0132], ["N", 0.0021, 0.8324, 0.013], ["N", 0.0032, 0.3298, 0.0142], ["Ga", 0.1665, 0.6659, 0.0544], ["Ga", 0.334, 0.0004, 0.0543], ["Ga", 0.1674, 0.1668, 0.0544], ["Ga", 0.333, 0.4987, 0.0544], ["Ga", 0.4989, 0.8331, 0.0546], ["Ga", 0.4997, 0.3335, 0.0536], ["Ga", 0.6645, 0.666, 0.0553], ["Ga", 0.8332, 0.0002, 0.0552], ["Ga", 0.6663, 0.1659, 0.0546], ["Ga", 0.8336, 0.4976, 0.0551], ["Ga", 0.0025, 0.8353, 0.055], ["Ga", 0.0011, 0.3329, 0.0547], ["N", 0.0, 0.5, 0.0683], ["N", 0.1667, 0.8333, 0.0683], ["N", 0.0, 0.0, 0.0683], ["N", 0.1667, 0.3333, 0.0683], ["N", 0.3333, 0.6667, 0.0683], ["N", 0.3333, 0.1667, 0.0683], ["N", 0.5, 0.5, 0.0683], ["N", 0.6667, 0.8333, 0.0683], ["N", 0.5, 0.0, 0.0683], ["N", 0.6667, 0.3333, 0.0683], ["N", 0.8333, 0.6667, 0.0683], ["N", 0.8333, 0.1667, 0.0683], ["Ga", 0.0, 0.5, 0.1095], ["Ga", 0.1667, 0.8333, 0.1095], ["Ga", 0.0, 0.0, 0.1095], ["Ga", 0.1667, 0.3333, 0.1095], ["Ga", 0.3333, 0.6667, 0.1095], ["Ga", 0.3333, 0.1667, 0.1095], ["Ga", 0.5, 0.5, 0.1095], ["Ga", 0.6667, 0.8333, 0.1095], ["Ga", 0.5, 0.0, 0.1095], ["Ga", 0.6667, 0.3333, 0.1095], ["Ga", 0.8333, 0.6667, 0.1095], ["Ga", 0.8333, 0.1667, 0.1095], ["N", 0.1667, 0.6667, 0.123], ["N", 0.3333, 1.0, 0.123], ["N", 0.1667, 0.1667, 0.123], ["N", 0.3333, 0.5, 0.123], ["N", 0.5, 0.8333, 0.123], ["N", 0.5, 0.3333, 0.123], ["N", 0.6667, 0.6667, 0.123], ["N", 0.8333, 1.0, 0.123], ["N", 0.6667, 0.1667, 0.123], ["N", 0.8333, 0.5, 0.123], ["N", 0.0, 0.8333, 0.123], ["N", 1.0, 0.3333, 0.123], ["Ga", 0.1667, 0.6667, 0.1643], ["Ga", 0.3333, 1.0, 0.1643], ["Ga", 0.1667, 0.1667, 0.1643], ["Ga", 0.3333, 0.5, 0.1643], ["Ga", 0.5, 0.8333, 0.1643], ["Ga", 0.5, 0.3333, 0.1643], ["Ga", 0.6667, 0.6667, 0.1643], ["Ga", 0.8333, 1.0, 0.1643], ["Ga", 0.6667, 0.1667, 0.1643], ["Ga", 0.8333, 0.5, 0.1643], ["Ga", 0.0, 0.8333, 0.1643], ["Ga", 1.0, 0.3333, 0.1643], ["N", 0.0, 0.5, 0.1778], ["N", 0.1667, 0.8333, 0.1778], ["N", 0.0, 0.0, 0.1778], ["N", 0.1667, 0.3333, 0.1778], ["N", 0.3333, 0.6667, 0.1778], ["N", 0.3333, 0.1667, 0.1778], ["N", 0.5, 0.5, 0.1778], ["N", 0.6667, 0.8333, 0.1778], ["N", 0.5, 0.0, 0.1778], ["N", 0.6667, 0.3333, 0.1778], ["N", 0.8333, 0.6667, 0.1778], ["N", 0.8333, 0.1667, 0.1778], ["Ga", 0.0, 0.5, 0.2191], ["Ga", 0.1667, 0.8333, 0.2191], ["Ga", 0.0, 0.0, 0.2191], ["Ga", 0.1667, 0.3333, 0.2191], ["Ga", 0.3333, 0.6667, 0.2191], ["Ga", 0.3333, 0.1667, 0.2191], ["Ga", 0.5, 0.5, 0.2191], ["Ga", 0.6667, 0.8333, 0.2191], ["Ga", 0.5, 0.0, 0.2191], ["Ga", 0.6667, 0.3333, 0.2191], ["Ga", 0.8333, 0.6667, 0.2191], ["Ga", 0.8333, 0.1667, 0.2191], ["N", 0.1667, 0.6667, 0.2326], ["N", 0.3333, 1.0, 0.2326], ["N", 0.1667, 0.1667, 0.2326], ["N", 0.3333, 0.5, 0.2326], ["N", 0.5, 0.8333, 0.2326], ["N", 0.5, 0.3333, 0.2326], ["N", 0.6667, 0.6667, 0.2326], ["N", 0.8333, 1.0, 0.2326], ["N", 0.6667, 0.1667, 0.2326], ["N", 0.8333, 0.5, 0.2326], ["N", 0.0, 0.8333, 0.2326], ["N", 1.0, 0.3333, 0.2326], ["H", 0.3333, 1.0, 0.2541], ["H", 0.1667, 0.1667, 0.2541], ["H", 0.3333, 0.5, 0.2541], ["H", 0.5, 0.8333, 0.2541], ["H", 0.6667, 0.6667, 0.2541], ["H", 0.6667, 0.1667, 0.2541], ["H", 0.8333, 0.5, 0.2541], ["H", 0.0, 0.8333, 0.2541], ["H", 1.0, 0.3333, 0.2541], ["In", 0.7911, 0.1531, 0.7194], ["O", 0.3268, 0.5123, 0.6816], ["In", 0.1866, 0.4403, 0.931], ["N", 0.1648, 0.7118, 0.8696], ["O", 0.187, 0.8277, 0.9617], ["O", 0.8862, 0.5178, 0.6862], ["In", 0.6645, 0.9869, 0.6575], ["In", 0.9032, 0.6307, 0.7701], ["O", 0.1706, 0.1582, 0.6774], ["O", 0.6757, 0.3273, 0.9603], ["O", 0.8283, 0.1596, 0.9626], ["O", 0.6618, 0.7901, 0.7388], ["O", 0.2977, 0.9637, 0.8306], ["O", 0.3377, 0.1591, 0.9597], ["O", 0.2747, 0.2195, 0.8417], ["Hf", 0.9851, 0.3233, 0.7725], ["O", 0.4346, 0.497, 0.7336], ["O", 0.7813, 0.9378, 0.8611], ["In", 0.9953, 0.1705, 0.6586], ["O", 0.9015, 0.4526, 0.789], ["O", 0.3161, 0.1603, 0.7868], ["Hf", 0.8437, 0.3519, 0.6552], ["O", 0.9324, 0.2703, 0.8141], ["O", 0.2158, 0.985, 0.9134], ["O", 0.3574, 0.7684, 0.916], ["O", 0.9866, 0.458, 0.9619], ["O", 0.5206, 0.3443, 0.6818], ["Hf", 0.3492, 0.8522, 0.6611], ["In", 0.3058, 0.5187, 0.8069], ["In", 0.8558, 0.0709, 0.8282], ["O", 0.2951, 0.995, 0.68], ["Hf", 0.3368, 0.6765, 0.8764], ["O", 0.9416, 0.9879, 0.9116], ["O", 0.6887, 0.3473, 0.6305], ["In", 0.5104, 0.3405, 0.9409], ["In", 0.8204, 0.8551, 0.7045], ["O", 0.3236, 0.6895, 0.6303], ["O", 0.1583, 0.3439, 0.6299], ["In", 0.1457, 0.7383, 0.8269], ["O", 0.3301, 0.631, 0.9625], ["O", 0.4842, 0.8291, 0.8518], ["O", 0.0153, 0.8664, 0.6813], ["Hf", 0.3405, 0.3744, 0.8783], ["In", 0.9894, 0.6855, 0.6578], ["O", 0.0441, 0.6783, 0.7372], ["N", 0.8327, 0.1785, 0.6345], ["O", 0.7045, 0.951, 0.7988], ["O", 0.6574, 0.6759, 0.6865], ["O", 0.4991, 0.9924, 0.961], ["O", 0.6986, 0.2349, 0.6853], ["O", 0.1712, 0.3016, 0.9611], ["Hf", 0.1722, 0.0454, 0.8184], ["O", 0.0084, 0.0176, 0.6293], ["O", 0.0051, 0.514, 0.6307], ["O", 0.8217, 0.4569, 0.8511], ["O", 0.2045, 0.1942, 0.728], ["In", 0.4578, 0.687, 0.7116], ["O", 0.8412, 0.6783, 0.8847], ["Hf", 0.6361, 0.0082, 0.8816], ["O", 0.6676, 0.8262, 0.6303], ["In", 0.971, 0.5639, 0.8871], ["In", 0.5109, 0.1927, 0.6545], ["O", 0.2869, 0.9787, 0.7414], ["O", 0.8869, 0.1297, 0.7571], ["O", 0.4993, 0.6847, 0.7907], ["N", 0.4918, 0.8508, 0.6853], ["O", 0.2635, 0.6486, 0.7312], ["Hf", 0.4768, 0.1279, 0.7644], ["O", 0.4477, 0.9385, 0.7776], ["In", 0.3459, 0.3454, 0.6955], ["O", 0.1692, 0.6688, 0.6754], ["O", 0.9949, 0.0302, 0.8046], ["N", 0.3786, 0.5508, 0.9039], ["N", 0.4792, 0.3348, 0.8986], ["O", 0.1564, 0.84, 0.6307], ["O", 0.8268, 0.6662, 0.6307], ["O", 0.6642, 0.8291, 0.9626], ["O", 0.3334, 0.161, 0.6289], ["N", 0.1841, 0.3746, 0.777], ["O", 0.0868, 0.7977, 0.7913], ["Hf", 0.3403, 0.9231, 0.9355], ["O", 0.7086, 0.1379, 0.8469], ["Hf", 0.5052, 0.8492, 0.8076], ["In", 0.8515, 0.9321, 0.7703], ["O", 0.2733, 0.6945, 0.8018], ["Hf", 0.8398, 0.3249, 0.936], ["Hf", 0.7801, 0.3176, 0.8224], ["O", 0.6367, 0.8584, 0.9101], ["Hf", 0.801, 0.9953, 0.9383], ["N", 0.4976, 0.0105, 0.6345], ["Hf", 0.0684, 0.5496, 0.7117], ["Hf", 0.6515, 0.653, 0.6463], ["In", 0.6584, 0.3651, 0.716], ["Hf", 0.4887, 0.6915, 0.9362], ["O", 0.0205, 0.4243, 0.9085], ["O", 0.5192, 0.5252, 0.9585], ["O", 0.6519, 0.1905, 0.7421], ["O", 0.9747, 0.9158, 0.7362], ["In", 0.2423, 0.7841, 0.7609], ["O", 0.7214, 0.5323, 0.7438], ["O", 0.469, 0.0187, 0.8931], ["In", 0.2731, 0.9603, 0.8741], ["O", 0.5312, 0.4731, 0.849], ["O", 0.9721, 0.0025, 0.9625], ["O", 0.7881, 0.7241, 0.784], ["In", 0.4724, 0.3193, 0.8204], ["Hf", 0.9021, 0.8746, 0.8784], ["Hf", 0.159, 0.0026, 0.7154], ["O", 0.5931, 0.2438, 0.802], ["O", 0.7718, 0.1354, 0.9109], ["Hf", 0.1657, 0.0163, 0.6497], ["O", 0.9513, 0.3729, 0.7326], ["N", 0.8324, 0.0404, 0.6886], ["In", 0.1491, 0.1134, 0.9353], ["O", 0.1839, 0.26, 0.9038], ["O", 0.4663, 0.271, 0.74], ["O", 0.2898, 0.5104, 0.8501], ["O", 0.7895, 0.4365, 0.91], ["O", 0.0283, 0.3802, 0.6772], ["Hf", 0.1992, 0.5116, 0.6522], ["In", 0.6691, 0.4738, 0.8799], ["Hf", 0.6065, 0.6138, 0.763], ["O", 0.4765, 0.4442, 0.7877], ["O", 0.0701, 0.9399, 0.8551], ["O", 0.489, 0.5025, 0.6292], ["Hf", 0.3185, 0.3161, 0.7599]]}, "definitions": "The barrier for holes is the channel's valence edge less the insulator's, and that for electrons is the insulator's conduction edge less the channel's. By our own rule, the glass's valence edge passes over one filled level for every 20 anions, which in oxides usually puts it 0.2 to 0.7 eV under the highest, and with nitrogen can put it further. Its conduction edge passes over up to as many empty levels that are spread over fewer than ten atoms.", "run_times": ["r²SCAN and HSE06 on the channel's crystal (4 atoms): 11 s on 16 vCPUs (Intel Xeon).", "melt, quench and vibrations of the glass with PET-MAD, 6 runs (112 atoms): 1,562 to 2,369 s each on 4 vCPUs (AMD EPYC, Intel Xeon).", "r²SCAN relaxation of the glass in the DFT code, 6 runs (112 atoms): 341 to 787 s each on 16 vCPUs (Intel Xeon).", "levels of the glass in the DFT code, once with HSE06 and twice with dielectric-dependent PBE0, 6 runs (112 atoms): 690 to 1,390 s each on 16 vCPUs (Intel Xeon).", "melt and quench of the insulator on the channel with PET-MAD, 10 runs (294 atoms): 1,203 to 3,436 s each on 16 vCPUs (AMD EPYC).", "r²SCAN relaxation of the stack in the DFT code, 10 runs (384 atoms): 500 to 1,212 s each on 16 vCPUs (Intel Xeon)."]}